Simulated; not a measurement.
{"material": "amorphous Ti₃₈Ba₃₁Nb₃₁ oxide", "nominal_atomic_percent": {"Ba": 10.9, "Nb": 10.9, "O": 64.85, "Ti": 13.36}, "how_its_cells_were_made": "The learned potential PET-MAD-S 1.6 cooled 6 melts of about 100 atoms (starting temperature 3700 to 4400 K) at 81 to 96 K/ps, with its pressure corrected to DFT's, to 45% of their starting temperature, and then to 300 K in a few ps. VASP, in r²SCAN+rVV10 without spin, then relaxed each glass's atoms and volume at 0 K. Springs kept the hot anions from pairing. So fast a quench leaves more disorder than a real glass has, and the composition may really crystallise or unmix.", "cell": "Number 6 of 6. One cell's values scatter about the glass's.", "atoms_in_the_cell": {"Ba": 11, "Nb": 12, "O": 67, "Ti": 13}, "structure": {"method": "A learned potential's quench, last relaxed in r²SCAN+rVV10 by our DFT code.", "cubic_cell_side_angstrom": 11.632, "positions_angstrom": {"Ba": [[0.89, 5.19, 4.21], [6.64, 10.15, 9.25], [0.57, 9.06, 4.43], [11.47, 11.2, 0.03], [10.66, 6.8, 9.52], [4.5, 2.01, 3.56], [8.67, 2.68, 1.72], [3.7, 0.92, 10.77], [6.82, 6.33, 0.48], [8.79, 3.73, 6.59], [1.69, 1.36, 6.49]], "Nb": [[1.36, 7.49, 1.32], [8.71, 6.18, 3.71], [2.28, 6.5, 7.36], [2.74, 8.82, 9.82], [5.48, 6.6, 9.05], [0.46, 3.47, 9.19], [9.05, 7.92, 6.27], [3.57, 4.19, 9.56], [5.91, 10.41, 1.74], [1.03, 1.82, 2.73], [5.46, 1.38, 7.03], [9.55, 10.95, 6.9]], "O": [[6.37, 7.21, 7.49], [10.71, 9.04, 6.92], [9.04, 6.7, 1.95], [9.3, 10.07, 4.91], [8.63, 0.39, 3.06], [4.42, 5.62, 10.51], [9.3, 6.5, 7.32], [10.04, 7.38, 4.67], [1.37, 10.25, 9.55], [4.24, 2.74, 6.23], [0.63, 2.53, 4.39], [8.66, 2.94, 9.23], [6.15, 11.4, 3.63], [9.11, 0.9, 5.91], [4.05, 0.25, 5.67], [5.06, 2.99, 9.71], [1.88, 0.62, 1.17], [11.21, 4.49, 10.37], [2.58, 7.91, 11.4], [11.31, 3.59, 7.57], [5.4, 9.09, 5.9], [1.85, 10.05, 6.6], [1.11, 7.04, 6.11], [8.28, 9.43, 7.24], [9.2, 0.97, 11.28], [5.77, 5.26, 5.37], [7.45, 9.39, 2.53], [3.02, 3.6, 11.41], [4.06, 10.0, 10.1], [4.9, 0.49, 8.47], [7.09, 5.31, 3.05], [5.04, 8.81, 1.29], [6.61, 11.05, 0.25], [1.79, 5.67, 1.26], [2.28, 3.21, 2.31], [1.84, 5.25, 8.95], [4.35, 0.01, 1.65], [7.18, 3.64, 11.48], [3.68, 4.6, 4.18], [2.38, 7.54, 3.09], [6.93, 5.3, 9.37], [3.95, 9.83, 3.54], [10.21, 9.75, 1.95], [11.59, 8.09, 0.01], [4.39, 5.02, 7.98], [7.62, 7.2, 5.12], [1.69, 9.57, 1.73], [7.09, 2.35, 4.45], [2.26, 4.73, 6.44], [6.05, 7.86, 10.19], [11.39, 1.69, 9.71], [9.0, 8.0, 11.3], [11.48, 7.3, 2.38], [2.32, 2.68, 9.04], [1.81, 0.2, 3.68], [4.96, 3.94, 2.02], [4.33, 6.24, 1.88], [6.56, 0.04, 6.12], [11.09, 1.76, 1.85], [3.84, 6.75, 6.16], [6.68, 2.58, 7.64], [1.25, 7.97, 8.51], [3.7, 7.58, 8.62], [5.31, 7.29, 3.86], [9.61, 4.67, 4.09], [11.3, 11.42, 7.38], [8.9, 11.62, 8.58]], "Ti": [[5.02, 10.57, 4.98], [3.28, 4.48, 1.3], [4.08, 4.59, 6.02], [6.93, 3.52, 9.77], [2.66, 10.97, 2.26], [5.23, 5.33, 3.37], [0.69, 9.74, 7.79], [7.65, 0.75, 4.67], [9.54, 1.43, 9.67], [10.04, 8.07, 1.06], [8.91, 10.25, 3.13], [5.63, 7.24, 5.81], [4.11, 7.97, 2.72]]}}, "density": {"method": "The volume that VASP's r²SCAN+rVV10 gave after the learned potential's quench.", "known_error": "It was 4% from the measured density (root mean square) in 45 oxide glasses and dense films.", "g_per_cm3": 4.56}, "thermal_conductivity": {"method": "Calculated by the harmonic theory of Allen and Feldman, in r²SCAN+rVV10 without spin, by our plane-wave PAW DFT code. That relaxed the cell's atoms again at its volume, to 0.003 eV/Å, and found its force constants by perturbation theory, at 500 eV and Γ. They were interpolated to 4×4×4 wavevectors, with the long-ranged forces of the Born charges. A mode's diffusivity sums its couplings to the others by the heat flux, and we gave that sum's delta function a Gaussian's standard deviation of 0.97 meV, which is four spacings of the lower half of the modes. The modes have Bose–Einstein statistics, and the structure is frozen at every temperature. Anharmonicity, the long free paths of sound waves, any electrons' heat and a film's interfaces are left out.", "known_error": "It usually reads low, and it failed its check on films. For about 55 bulk oxide glasses at room temperature, it gave a median 0.8 of the measured value, and 0.65 to 1.1 for eight in ten. About a quarter of those were measured as diffusivities, which we multiplied by our own heat capacities. For 19 oxide and nitride films the median was 0.8 too, but that range was 0.5 to 1.6, and it predicted the changes between one laboratory's films no better than assuming none. In–Zn and In–Ga–Zn oxides read 0.45 to 0.75, and no oxide of Hf or Zr could be checked. Other temperatures are nearly unchecked, and the cold values can be much lower still, as Si₃N₄'s was at 100 K.", "cautions": ["Some of these results are doubtful; see the notes after them."], "at_300_k_w_per_m_k": 0.585, "along_x_y_and_z_at_300_k_w_per_m_k": [0.609, 0.6, 0.546], "by_temperature_w_per_m_k": {"100 K": 0.328, "150 K": 0.423, "200 K": 0.494, "250 K": 0.546, "300 K": 0.585, "400 K": 0.636, "500 K": 0.665, "600 K": 0.683}, "notes_on_the_results": {"cautions": ["In this cell, some interpolated modes away from Γ are imaginary, and are left out."]}}, "dielectric_response": {"method": "Perturbation theory in r²SCAN+rVV10 by our DFT code, on a shifted 2×2×2 mesh, with the ions' part from the harmonic modes at Γ. One soft mode can dominate that part in a cell.", "known_error": "These weren't themselves checked against measurements. In 356 oxide cells both constants were a median 2% above those of a method in VASP, whose static constant erred by about 25% against measured oxides. That one was 1.6 to 1.8 times too high for five of nine films with much La or Zr, and only 0.4 to 0.6 of the four highest measured constants, those of Nb₂O₅, SrTa₂O₆, LaLuO₃ and a bismuth borate.", "electronic_dielectric_constant": 4.0, "static_dielectric_constant": 17.5, "mean_born_charges_e": {"Ba": 2.89, "Nb": 5.3, "O": -2.28, "Ti": 4.41}}, "run_times": ["r²SCAN+rVV10 relaxation, perturbation theory with a field and Allen–Feldman sums in our DFT code (103 atoms): 687 s on 16 vCPUs (AMD EPYC)."]}